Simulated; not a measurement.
{"material": "amorphous Ge₄₂Te₅₈", "nominal_atomic_percent": {"Ge": 42.0, "Te": 58.0}, "how_its_cells_were_made": "A learned potential (a NEP) cooled 6 melts of about 100 atoms (starting temperature 1200 K) at 0.7 to 6.3 K/ps, under 0.3 GPa, and another, PET-MAD, annealed them. VASP, in r²SCAN+rVV10 without spin, then relaxed each glass's atoms and volume at 0 K. The melts were cooled under a load, which was chosen to bring six trial glasses near their measured densities. So fast a quench leaves more disorder than a real glass has, and the composition may really crystallise or unmix.", "cell": "Number 1 of 6. One cell's values scatter about the glass's.", "atoms_in_the_cell": {"Ge": 42, "Te": 58}, "structure": {"method": "A learned potential's quench, last relaxed in r²SCAN+rVV10 by our DFT code.", "cubic_cell_side_angstrom": 14.8, "positions_angstrom": {"Ge": [[0.91, 9.63, 14.25], [0.15, 2.77, 11.27], [8.36, 7.37, 0.71], [1.04, 12.18, 2.26], [8.79, 1.23, 8.98], [9.19, 10.21, 13.92], [1.7, 11.68, 11.06], [5.56, 10.61, 4.85], [13.6, 14.57, 9.8], [7.36, 6.41, 2.82], [13.43, 13.81, 13.16], [14.18, 7.09, 1.67], [11.26, 7.15, 12.83], [7.55, 7.56, 6.8], [2.29, 5.19, 13.91], [10.88, 14.58, 1.41], [12.81, 3.69, 3.58], [14.78, 4.96, 2.72], [8.29, 13.17, 2.77], [3.92, 3.21, 2.09], [4.7, 10.21, 8.79], [3.69, 5.28, 3.65], [0.46, 9.15, 4.68], [5.05, 13.95, 7.38], [4.24, 13.44, 1.82], [1.69, 8.03, 8.1], [6.08, 13.03, 5.35], [3.18, 13.51, 10.17], [12.28, 12.85, 4.88], [8.7, 6.85, 8.87], [9.32, 10.44, 4.82], [9.31, 3.03, 1.68], [14.46, 1.55, 6.99], [3.49, 0.96, 12.26], [5.23, 6.83, 7.06], [5.63, 2.98, 8.41], [6.77, 6.81, 12.3], [13.36, 6.72, 14.11], [12.91, 1.14, 3.88], [6.5, 13.69, 9.41], [10.47, 3.25, 9.04], [8.59, 14.25, 0.28]], "Te": [[9.05, 13.35, 9.02], [0.77, 1.41, 4.69], [5.74, 13.5, 14.47], [1.81, 8.02, 1.3], [9.06, 7.16, 4.7], [12.21, 5.75, 10.8], [2.63, 9.23, 10.36], [11.56, 10.72, 6.34], [6.56, 1.25, 10.59], [12.41, 14.71, 7.41], [11.09, 4.92, 1.95], [9.29, 12.69, 13.07], [1.33, 3.42, 1.03], [10.29, 9.05, 1.26], [7.0, 10.8, 2.57], [3.72, 1.35, 7.13], [8.74, 13.19, 5.46], [11.98, 0.76, 11.56], [10.69, 9.5, 11.94], [2.05, 5.51, 8.79], [6.69, 8.94, 14.14], [3.52, 8.65, 6.29], [1.36, 5.84, 4.73], [13.86, 12.09, 10.9], [13.86, 3.98, 7.85], [9.83, 3.55, 6.39], [9.08, 5.72, 13.53], [5.05, 7.53, 3.04], [12.9, 8.39, 3.54], [7.4, 8.54, 10.38], [0.79, 0.78, 12.97], [10.97, 12.12, 2.39], [12.31, 5.12, 5.83], [14.66, 8.19, 12.36], [8.17, 4.54, 9.91], [5.39, 11.95, 11.0], [5.04, 1.6, 14.42], [11.19, 7.45, 8.66], [8.76, 1.94, 14.13], [3.47, 11.01, 2.37], [1.91, 14.54, 1.56], [9.8, 1.16, 3.4], [3.09, 12.19, 7.72], [4.84, 4.64, 14.78], [1.23, 0.78, 9.02], [2.74, 11.28, 13.45], [7.55, 10.18, 6.91], [7.4, 1.72, 6.74], [4.58, 6.42, 9.57], [14.3, 9.11, 7.25], [13.17, 0.99, 1.18], [13.34, 4.24, 13.31], [5.11, 4.59, 5.8], [5.77, 0.02, 3.48], [7.2, 3.82, 3.02], [0.11, 12.0, 4.7], [2.78, 3.51, 11.71], [14.0, 11.22, 0.6]]}}, "density": {"method": "The volume that VASP's r²SCAN+rVV10 gave after the learned potential's quench.", "known_error": "It was about 4% under the measured density in 32 chalcogenide glasses and films.", "g_per_cm3": 5.35}, "thermal_conductivity": {"method": "Calculated by the harmonic theory of Allen and Feldman, in r²SCAN+rVV10 without spin, by our plane-wave PAW DFT code. That relaxed the cell's atoms again at its volume, to 0.003 eV/Å, and found its force constants by perturbation theory, at 300 eV and Γ. They were interpolated to 4×4×4 wavevectors. The long-ranged forces of the Born charges are left out in this cell, where the filled and empty levels at that k-point, which may be a defect's, lie within 0.5 eV, and the levels there are smeared by 0.05 eV. A mode's diffusivity sums its couplings to the others by the heat flux, and we gave that sum's delta function a Gaussian's standard deviation of 0.3 meV, which is four spacings of the lower half of the modes. The modes have Bose–Einstein statistics, and the structure is frozen at every temperature. Anharmonicity, the long free paths of sound waves, any electrons' heat and a film's interfaces are left out.", "known_error": "It usually reads low, and it failed its check on changes. For about 35 chalcogenide glasses and films at room temperature, it gave a median of about 0.75 of the measured value, and 0.6 to 1.15 for eight in ten. Most bulk selenides read about 0.7, as did Ge₂Sb₂Te₅, the best-measured film, while one laboratory's films and two Te-rich glasses mostly read high. It followed the changes among bulk Ge–Ga–Se glasses, but among like tellurides it did worse than assuming none. Other temperatures are unchecked, and many such glasses soften or crystallise below 600 K.", "at_300_k_w_per_m_k": 0.14, "along_x_y_and_z_at_300_k_w_per_m_k": [0.14, 0.144, 0.135], "by_temperature_w_per_m_k": {"100 K": 0.131, "150 K": 0.136, "200 K": 0.138, "250 K": 0.139, "300 K": 0.14, "400 K": 0.14, "500 K": 0.14, "600 K": 0.141}}, "notes_on_the_results": {"remarks": ["3 of the 6 melts showed Bragg peaks at first, and ended amorphous only when cooled again, faster."]}, "run_times": ["r²SCAN+rVV10 relaxation, perturbation theory and Allen–Feldman sums in our DFT code (100 atoms): 2,510 s on 16 vCPUs (AMD EPYC)."]}